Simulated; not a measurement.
{"formula": "Ti20Se19", "space_group": "P1", "property": "magnetic ground state among collinear orders", "method": {"name": "r²SCAN", "program": "dft", "known_error": "On metals with no moment on V to Ni or in an f shell in our tests, it told rightly whether a magnet has a net moment or is an antiferromagnet in 4 of 7, gave moments to 7 of 18 that have no magnetic order, and made weak magnets' moments several times too large. Its competing phases and elements may have used any of our builds. Put on one zero, their energies agreed within 0.13 meV per atom in nine of ten, but about one magnetic run in fifty ended in another state."}, "notes": ["The moments are spins alone, and a site's is that within a sphere whose radius is about 0.4 of its atom's shortest bond.", "A label such as Ti1 counts that element's sites, in the structure's order.", "The polarisation is averaged over about 0.1 eV.", "r²SCAN can give a metal moments that are too large, or that the real one lacks, and can choose the wrong order."], "caution": "Some of these results are doubtful; see the notes after them.", "values": {"magnetic_order": "ferrimagnetic", "kind_of_order_is_decided_in_this_method": false, "net_moment_μB_per_formula_unit": 1.5, "magnetisation_T": 0.025, "site_moments_μB": {"Ti1": 0.29, "Ti2": -0.46, "Ti3": 0.49, "Ti4": 0.58, "Ti5": -0.63, "Ti6": 0.49, "Ti7": 0.52, "Ti8": 0.42, "Ti9": 0.51, "Ti10": 0.4, "Ti11": -0.47, "Ti12": -0.41, "Ti13": -0.58, "Ti14": 0.3, "Ti15": 0.15, "Ti16": -0.61, "Ti17": 0.28, "Ti18": 0.27, "Ti19": 0.11, "Ti20": -0.46}, "spin_polarisation_at_fermi_level_percent": 9, "list_of_orders": [{"order": "the ground state's order (spins opposed in none of the Ti4–Ti9 pairs at 2.88 Å, none of the Ti12–Ti13 pairs at 2.96 Å, all of the Ti1–Ti20 pairs at 2.96 Å, all of the Ti11–Ti8 pairs at 4.72 Å, all of the Ti17–Ti2 pairs at 4.76 Å and all of the Ti10–Ti5 pairs at 4.78 Å)", "energy_meV_per_magnetic_atom": 0}, {"order": "spins opposed in none of the Ti4–Ti9 pairs at 2.88 Å, none of the Ti14–Ti19 pairs at 2.93 Å, all of the Ti12–Ti13 pairs at 2.96 Å, all of the Ti1–Ti20 pairs at 2.96 Å, none of the Ti17–Ti2 pairs at 4.76 Å and all of the Ti10–Ti5 pairs at 4.78 Å", "energy_meV_per_magnetic_atom": 0.1}, {"order": "spins opposed in none of the Ti4–Ti9 pairs at 2.88 Å, all of the Ti12–Ti13 pairs at 2.96 Å, all of the Ti1–Ti20 pairs at 2.96 Å, all of the Ti11–Ti8 pairs at 4.72 Å and none of the Ti17–Ti2 pairs at 4.76 Å", "energy_meV_per_magnetic_atom": 2.1}]}, "structure": {"cell": {"a": 7.345, "b": 9.318, "c": 11.341, "alpha": 95.3, "beta": 102.29, "gamma": 110.65}, "sites": [["Ti", "1a", 0, 0, 0], ["Ti", "1a", 0.0365, 0.5653, 0.5432], ["Ti", "1a", 0.0862, 0.8997, 0.6007], ["Ti", "1a", 0.1381, 0.4609, 0.1531], ["Ti", "1a", 0.1986, 0.8056, 0.2004], ["Ti", "1a", 0.2423, 0.3681, 0.7454], ["Ti", "1a", 0.2904, 0.6977, 0.8034], ["Ti", "1a", 0.3288, 0.2709, 0.3431], ["Ti", "1a", 0.3928, 0.5959, 0.3987], ["Ti", "1a", 0.4458, 0.1692, 0.9458], ["Ti", "1a", 0.4909, 0.4983, 0.0047], ["Ti", "1a", 0.5311, 0.0672, 0.5464], ["Ti", "1a", 0.5995, 0.4014, 0.6011], ["Ti", "1a", 0.6459, 0.9725, 0.1479], ["Ti", "1a", 0.6861, 0.3, 0.2026], ["Ti", "1a", 0.7324, 0.8653, 0.7471], ["Ti", "1a", 0.7978, 0.2023, 0.7982], ["Ti", "1a", 0.8439, 0.7717, 0.3445], ["Ti", "1a", 0.8838, 0.0977, 0.4029], ["Ti", "1a", 0.9346, 0.6659, 0.9486], ["Se", "1a", 0.0102, 0.9952, 0.2354], ["Se", "1a", 0.0755, 0.0897, 0.7994], ["Se", "1a", 0.1231, 0.4759, 0.915], ["Se", "1a", 0.2054, 0.7862, 0.4328], ["Se", "1a", 0.2519, 0.1808, 0.5428], ["Se", "1a", 0.2777, 0.8902, 0.9993], ["Se", "1a", 0.3216, 0.2738, 0.1127], ["Se", "1a", 0.4034, 0.5872, 0.6307], ["Se", "1a", 0.4563, 0.9784, 0.7468], ["Se", "1a", 0.4758, 0.69, 0.2004], ["Se", "1a", 0.5221, 0.0803, 0.3143], ["Se", "1a", 0.6101, 0.3917, 0.8349], ["Se", "1a", 0.6582, 0.7778, 0.9491], ["Se", "1a", 0.679, 0.487, 0.3977], ["Se", "1a", 0.7192, 0.8756, 0.5118], ["Se", "1a", 0.8137, 0.1932, 0.0366], ["Se", "1a", 0.8613, 0.5747, 0.151], ["Se", "1a", 0.8767, 0.289, 0.5952], ["Se", "1a", 0.9239, 0.6759, 0.7124]], "relaxed_in": "r²SCAN", "starting_structure": "a calculated one from the Materials Project"}, "ground_state": {"method": "r²SCAN", "program": "dft", "energy_above_hull_meV_per_atom": 62}, "notes_on_the_results": {"notes": ["By their coarse meshes of k-points, the list's energies can be several meV off.", "The magnetic order is undecided, since the lowest states are too close to rank with confidence. One of them has a net moment of 0.2 μB per formula unit, and the values are for another. Spins are parallel out to 2.88 Å, and opposed in all of the Ti10–Ti11 pairs at 2.96 Å and in none of the Ti20–Ti5 pairs at 2.96 Å. That leaves out the Ti atoms with smaller moments. The pairs that Se bridges at over 140° are Ti–Se–Ti at 4.84 Å (141°), 1/3 opposed; and Ti–Se–Ti at 4.87 Å (140°) and 4.92 Å (141°), all parallel.", "This is the lowest state found from 54 collinear starts. The list's distances and energies, per magnetic atom, are from rougher runs with fewer k-points, on the structure relaxed from parallel spins. Some spins of a parallel start turned over by themselves, so there is no relaxed parallel state to compare with. The list leaves out further states, from +2.6 up. The atoms that count as magnetic here are 7/10 of the Ti."]}}